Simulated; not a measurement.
{"formula": "SrAuZn2Sn", "space_group": "I4mm", "property": "orbital make-up of the electronic states", "method": {"name": "r²SCAN, with Löwdin's projections of the states", "program": "our DFT code", "known_error": "In our tests on 61 crystals, our DFT code and VASP agreed within 0.05 eV on a centre and 1 point on a share nine times in ten, but another choice of orbitals often changes a share by 10 to 60% of itself, and typically moves a centre by 0.1 eV, or by 0.3 for an early metal's d and 0.7 for a metal's p."}, "notes": ["Our DFT code projects the states on free atoms' orbitals, made orthogonal by Löwdin's method, and our own script averages over energy, so counts and shares are approximate.", "A shell's centre is the mean energy of the middle 80% of its filled states, over all its element's atoms, and its marks are the means around their 10% and 90% points. Its count includes its share of the bonds, so a formally empty shell has one too.", "In our tests against measurement (in arXiv:1505.05245 and arXiv:2007.11150), r²SCAN put the d states of Zn and Cd 1.6 to 3.2 eV too high.", "Energies are from the Fermi level, and states are counted down to −12 eV, or −17 for Zn 3d, Sn 5s and Sn 5p. A shell may have gaps between its marks, so its centre is a mean and needn't be a level. Weight in a distant band can pull a mark far out, and the centre too.", "Densities of states are of both spins, and are converged to about 5%, except beside narrow peaks and in dips. Those at the Fermi level are averaged over about 0.1 eV, so beside a steep edge they take in its tail.", "The empty d shell of Sr is projected on for the shares, and not for the counts.", "The d shell of Sr is wide enough to take in part of the neighbours' states, so its weight at the Fermi level can be too high.", "These states are calculated without spin–orbit coupling, which would split Au 5d and Sn 5p.", "The remaining notes are on the crystal's structure and ground state.", "r²SCAN puts grey tin, the reference for Sn, about 0.1 eV per atom too far below white tin, the metal (against the real difference in Mehl et al., arXiv:2010.07168). So a metal's formation energy can be about 0.1 eV too high for each Sn atom, as our fit to measured intermetallics also finds, with a wide scatter. That changes its energy above the hull only where elemental Sn is a competing phase."], "caution": "Some of these results are doubtful; see the notes after them.", "structure": {"cell": {"a": 4.497, "c": 11.21}, "sites": [["Sr", "2a", 0, 0, 0], ["Au", "2a", 0, 0, 0.3787], ["Zn", "4b", 0, 0.5, 0.2598], ["Sn", "2a", 0, 0, 0.6233]], "relaxed_in": "r²SCAN", "starting_structure": "a calculated one from the Open Quantum Materials Database"}, "values": {"filled_shells": {"Au 5d": {"electrons_per_atom": 9.8, "centre_eV": -4.82, "lower_mark_eV": -6.1, "upper_mark_eV": -3.9}, "Zn 3d": {"electrons_per_atom": 10.0, "centre_eV": -7.43, "lower_mark_eV": -7.7, "upper_mark_eV": -7.0}, "Sn 5s": {"electrons_per_atom": 1.7, "centre_eV": -7.45, "lower_mark_eV": -9.2, "upper_mark_eV": -2.7}, "Sn 5p": {"electrons_per_atom": 3.9, "centre_eV": -2.44, "lower_mark_eV": -5.9, "upper_mark_eV": -0.5}}, "states_at_the_fermi_level_per_eV_per_atom": 0.31, "mean_states_per_eV_per_atom_in_ranges_from_the_fermi_level": {"−1.5 to 0 eV": 0.41, "−0.3 to 0 eV": 0.35, "0 to 0.3 eV": 0.3, "0 to 1.5 eV": 0.3}, "shares_at_the_fermi_level_percent": {"Sr 4d": 29, "Sn 5p": 24, "Au 5d": 4, "Sn 5s": 2, "Zn 3d": 1, "the rest": 40}, "states_at_the_fermi_level_per_eV_per_atom_of_its_element": {"Sr 4d": 0.45, "Au 5d": 0.062, "Zn 3d": 0.007, "Sn 5s": 0.03, "Sn 5p": 0.38}}, "ground_state": {"method": "r²SCAN", "program": "our DFT code", "energy_above_hull_meV_per_atom": 31, "magnetic_order": "none"}, "notes_on_the_results": {"notes": ["Within 1.5 eV of the Fermi level the density of states, per eV and atom and averaged over about 0.1 eV, is highest (0.52) at −0.65 eV. Within 1.5 eV of the Fermi level it is lowest (0.26) at the upper end of that range.", "The rest of the states lies in shells that aren't named, such as most elements' outer s, or in no orbital, as between the atoms. At the Fermi level it is so large that the named shells are a poor description. Most metals' empty p shells aren't projected on, so their neighbours' counts and shares take in part of that weight."]}, "run_times": {"this_property": ["Our DFT code, r²SCAN single point with density of states, 2 runs (5 atoms, 9×9×9 k-mesh, 16×16×16 k-mesh for the density of states): 73 to 74 s each on 4 vCPUs (AMD EPYC).", "Of these, the runs added for the analysis of the shells (methods run: r²SCAN) used 4.9 vCPU-minutes.", "Of these, the runs added for the analysis of the Fermi level (methods run: r²SCAN) used 4.9 vCPU-minutes.", "A calculation may also rest on runs that weren't added for it."]}}